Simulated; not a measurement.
{"material": "amorphous H₄₆Si₃₀N₁₄O₁₀ at 1.978 g/cm³", "nominal_atomic_percent": {"H": 46.0, "N": 14.0, "O": 10.0, "Si": 30.0}, "how_its_cells_were_made": "Learned potentials (NEPs) cooled 6 melts of about 150 atoms (starting temperature 2900 to 3500 K) at 6.4 to 31 K/ps, at the stated density. Of several coolings of each, the amorphous one of lowest energy was annealed by the learned potential PET-MAD. The amorphous ones were 6 from the NEP fitted to PBEsol. VASP, in r²SCAN+rVV10 without spin, then relaxed each glass's atoms at 0 K. Springs hindered gas molecules from forming while it was hot, and O from bonding to C or H. The density is an input. So fast a quench leaves far more dangling bonds than a real film has, and the composition may really crystallise or unmix.", "remarks": ["Some of these results are doubtful; see the notes after them."], "cell": "Number 4 of 6. One cell's values scatter about the glass's.", "atoms_in_the_cell": {"H": 69, "N": 21, "O": 15, "Si": 45}, "structure": {"method": "A learned potential's quench, last relaxed in r²SCAN+rVV10 by our DFT code.", "cubic_cell_side_angstrom": 11.617, "positions_angstrom": {"H": [[9.07, 7.78, 8.0], [2.96, 9.75, 10.43], [9.03, 7.68, 10.55], [3.43, 7.09, 8.0], [4.13, 8.75, 7.32], [9.27, 10.06, 7.93], [8.02, 11.45, 0.15], [5.78, 2.27, 8.69], [4.93, 0.68, 4.0], [0.3, 6.27, 1.46], [6.82, 3.54, 6.91], [0.45, 6.38, 8.01], [3.07, 3.3, 5.0], [1.33, 9.95, 3.46], [7.12, 8.24, 0.77], [0.12, 0.32, 3.95], [7.26, 6.34, 8.78], [7.13, 2.98, 10.75], [5.48, 9.15, 11.31], [5.02, 10.11, 9.18], [9.91, 9.34, 0.4], [7.12, 0.91, 9.85], [8.5, 1.87, 0.74], [5.3, 2.24, 11.21], [5.36, 11.5, 0.12], [2.85, 0.12, 2.81], [8.9, 1.39, 3.24], [2.88, 10.13, 1.0], [9.06, 3.7, 2.54], [0.4, 2.16, 5.44], [10.6, 10.11, 2.49], [11.31, 4.32, 11.43], [6.25, 10.4, 1.32], [0.83, 0.65, 9.07], [2.96, 11.58, 8.03], [0.72, 10.49, 10.61], [8.56, 9.98, 1.89], [7.29, 0.15, 2.98], [2.08, 5.49, 10.44], [10.22, 0.19, 0.26], [9.37, 10.66, 3.71], [1.69, 7.89, 9.5], [3.18, 2.09, 2.9], [1.07, 3.05, 3.43], [8.04, 5.08, 4.76], [1.65, 9.04, 6.69], [4.39, 0.64, 9.64], [4.1, 7.75, 9.75], [9.72, 5.76, 3.2], [9.22, 7.57, 1.74], [5.23, 2.46, 1.92], [6.69, 8.39, 9.36], [6.52, 5.64, 6.15], [6.97, 10.33, 8.08], [8.19, 6.05, 6.6], [6.03, 6.83, 10.89], [10.57, 2.92, 4.18], [6.36, 4.58, 0.17], [7.08, 2.8, 3.42], [8.66, 4.24, 0.52], [7.67, 3.72, 8.76], [3.01, 4.51, 3.12], [11.26, 8.55, 7.7], [8.38, 2.7, 5.2], [0.73, 8.84, 1.34], [4.53, 10.69, 3.04], [11.37, 8.2, 10.54], [11.44, 6.16, 10.29], [8.16, 6.15, 0.14]], "N": [[8.77, 7.68, 4.59], [9.88, 0.59, 5.7], [3.96, 8.71, 4.67], [7.19, 6.28, 2.6], [8.03, 10.14, 5.75], [10.78, 9.5, 5.55], [7.42, 1.02, 6.94], [2.42, 7.08, 2.87], [2.33, 6.42, 5.66], [0.54, 1.91, 11.14], [9.64, 2.86, 10.13], [4.6, 5.96, 1.31], [5.36, 10.78, 6.14], [0.33, 3.9, 8.99], [3.08, 1.02, 0.29], [2.78, 4.64, 8.01], [4.74, 6.13, 4.14], [6.58, 9.24, 3.54], [9.66, 5.26, 8.55], [4.96, 1.98, 6.19], [0.7, 11.43, 6.54]], "O": [[9.56, 2.73, 7.37], [2.83, 3.07, 10.2], [4.46, 8.49, 1.97], [0.55, 5.42, 3.88], [2.1, 3.47, 1.08], [10.88, 2.06, 1.83], [1.88, 2.15, 7.36], [6.27, 8.23, 6.01], [2.96, 0.41, 5.54], [2.67, 7.6, 0.2], [0.69, 4.36, 6.34], [0.83, 11.58, 1.4], [4.51, 5.08, 10.14], [11.42, 7.89, 3.43], [11.12, 6.72, 5.76]], "Si": [[2.33, 3.27, 2.7], [6.98, 10.99, 6.77], [5.71, 3.25, 3.08], [11.36, 0.98, 0.73], [6.11, 9.58, 10.03], [7.91, 7.09, 1.24], [5.15, 5.41, 5.71], [11.29, 3.21, 10.44], [3.02, 4.61, 9.72], [9.53, 10.64, 5.17], [11.56, 0.78, 5.36], [8.82, 1.78, 6.27], [4.85, 9.11, 6.1], [8.45, 2.99, 11.39], [4.57, 0.5, 5.42], [7.24, 10.4, 2.4], [0.79, 6.59, 2.8], [4.6, 0.95, 11.07], [0.77, 5.72, 5.47], [9.68, 10.6, 9.25], [3.34, 5.97, 7.05], [2.14, 2.38, 11.5], [4.56, 3.27, 5.12], [1.4, 3.65, 7.65], [2.85, 8.29, 10.32], [10.44, 7.97, 4.96], [8.5, 6.42, 7.98], [2.14, 0.57, 6.97], [7.42, 8.75, 4.96], [5.39, 5.61, 11.41], [10.01, 8.79, 10.64], [0.26, 9.42, 2.61], [0.36, 9.71, 7.05], [0.36, 10.87, 9.2], [5.59, 5.55, 2.72], [8.42, 6.13, 3.8], [2.49, 11.48, 1.41], [11.3, 5.55, 8.96], [3.51, 7.27, 1.52], [4.88, 9.3, 3.31], [7.73, 11.25, 10.32], [3.32, 7.1, 4.37], [6.22, 2.24, 7.28], [9.14, 3.62, 8.66], [9.81, 2.52, 2.98]]}}, "density": {"method": "It's an input.", "g_per_cm3": 1.98}, "pressure": {"method": "The static pressure at that density, in r²SCAN+rVV10 by our DFT code.", "known_error": "It was within 1.5 GPa of VASP's in 19 films. It depends on the quench, and isn't a prediction of a deposited film's stress.", "gpa": 3.2}, "thermal_conductivity": {"method": "Calculated by the harmonic theory of Allen and Feldman, in r²SCAN+rVV10 without spin, by our plane-wave PAW DFT code. That relaxed the cell's atoms again at its volume, to 0.003 eV/Å, and found its force constants by perturbation theory, at 500 eV and the k-point (¼, ¼, ¼). They were interpolated to 4×4×4 wavevectors, with the long-ranged forces of the Born charges. A mode's diffusivity sums its couplings to the others by the heat flux, and we gave that sum's delta function a Gaussian's standard deviation of 1.6 meV, which is four spacings of the lower half of the modes. The modes have Bose–Einstein statistics, and the structure is frozen at every temperature. Anharmonicity, the long free paths of sound waves, any electrons' heat and a film's interfaces are left out.", "known_error": "It failed its check, and can read far too low. For 17 films of silicon nitride, silicon and carbon at room temperature, it gave a median 0.7 of the measured value, and 0.4 to 1.0 for eight in ten. It told them apart no better than one constant does. Hydrogenated silicon came out at a third of the measured value, and a bulk diamond-like carbon at under a tenth. Three carbon films read 0.8 to 1.5 at room temperature, and 0.4 to 0.9 at 100 K.", "cautions": ["Some of these results are doubtful; see the notes after them."], "at_300_k_w_per_m_k": 0.588, "along_x_y_and_z_at_300_k_w_per_m_k": [0.648, 0.576, 0.541], "by_temperature_w_per_m_k": {"100 K": 0.32, "150 K": 0.416, "200 K": 0.486, "250 K": 0.542, "300 K": 0.588, "400 K": 0.657, "500 K": 0.703, "600 K": 0.733}, "notes_on_the_results": {"cautions": ["In this cell, some interpolated modes away from Γ are imaginary, and are left out.", "In this cell, halving or doubling the Gaussian changes the value at 100 K by 14%."]}}, "dielectric_response": {"method": "Perturbation theory in r²SCAN+rVV10 by our DFT code, on a shifted 2×2×2 mesh, with the ions' part from the harmonic modes at Γ. One soft mode can dominate that part in a cell.", "known_error": "These weren't checked against measurements, and defect levels in a quenched cell's gap can inflate them. In 16 cells the electronic constant was a median 7% above that of a method in VASP, and the static one 11%.", "electronic_dielectric_constant": 3.44, "static_dielectric_constant": 5.51, "mean_born_charges_e": {"H": -0.41, "N": -2.29, "O": -1.95, "Si": 2.34}}, "notes_on_the_results": {"remarks": ["The cells together hold free molecules, which a real film might lose: 1 H6Si2."]}, "run_times": ["r²SCAN+rVV10 relaxation, perturbation theory with a field and Allen–Feldman sums in our DFT code (150 atoms): 2,169 s on 16 vCPUs (AMD EPYC)."]}